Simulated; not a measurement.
{"material": "amorphous SiO₂/largely crystalline HfO₂ with an oxide layer of 75% Sc and 25% V", "family": "dipole layers between amorphous silica and largely crystalline hafnia", "design": {"dopant": "V", "codopant": "Sc", "share": 75}, "added_cations_1e14_per_cm2": {"Sc": 5.44, "V": 1.81}, "method": "Learned potentials made this structure. NEP89 quenched the two films, and PET-MAD relaxed them, and then, with every mass set to 25 u, melted the middle of the stack at 5000 K, held it at 3200 K for 4.5 ps, cooled it to 1400 K in 9 ps and then to 100 K, and relaxed it. r²SCAN at 500 eV (PAW, Γ point, dipole correction) then relaxed it for up to 12 steps, towards 0.12 eV/Å. Atoms tagged 0 stayed where the potentials put them, and those tagged 2 moved as one body. The undoped stacks' and crystalline oxides' values were calculated beforehand in the DFT code, with the same PAW files. A threshold shift is the vacuum step of a blank, which is the same stack with a layer of HfO₂, less this stack's.", "check_against_measurements": "This method missed its check: for six elements, differences between mean shifts were 0.32 V off, where 0.25 was allowed and predicting no change gives 0.44. That supports a large change's direction, and not its size. The other quantities are unchecked. Measured with Sc alone, in other stacks: −0.05 V for a whole film of its oxide, with fixed charge taken out (Adachi et al., ECS Transactions 11(4), 157, 2007). No measured shift was compared for V.", "limits": "There is no silicon channel, gate metal or fixed charge, and the layer was put at the interface by hand. The potentials have no explicit long-range electrostatics. PET-MAD's energies favour large dipoles more than r²SCAN's do, so it probably exaggerates differences between layers. The slab's free faces can set its gap. The melt's height is fixed by an assumed volume for each oxide, which the added thickness mostly repeats.", "note": "This is one small glass. Its step scatters from glass to glass by 0.6 to 1.2 V, depending on the layer, so only the mean of many is a prediction. A state's shares are as the DFT code divides it among the atoms, and another division would give other shares.", "zero_of_the_shifts": "The blank only adds HfO₂ to HfO₂, which should shift nothing, yet its vacuum step lies 0.26 ± 0.05 V from that of the stack with no layer, for an unknown cause. So the zero of these shifts is unsure by about that much, and those from the blank were mostly more negative than the measured ones. This layer's mean shift is negative from the blank and positive from the stack with no layer, so the calculation doesn't show which way it moves a threshold.", "threshold_shift_of_all_cells_V": {"mean": -0.195, "standard_error": 0.083, "cells": 126, "mean_from_the_stack_with_no_layer": 0.074}, "r2SCAN": {"vacuum_step_hafnia_less_silica_eV": -0.737, "slab_gap_eV": 2.225, "highest_filled_state_shares": {"O": 0.95, "Si": 0.0, "Hf": 0.04, "Sc": 0.0, "V": 0.0}, "lowest_empty_state_shares": {"O": 0.3, "Si": 0.01, "Hf": 0.01, "Sc": 0.01, "V": 0.67}, "threshold_shift_V": -1.088, "largest_force_left_eV_per_angstrom": 0.109, "dopants": {"Sc": {"effective_coordination_number": 4.69, "oxygen_bond_angstrom": 2.076, "share_of_its_oxygens_on_Si": 0.45, "share_of_its_oxygens_on_Hf": 0.55}, "V": {"effective_coordination_number": 3.73, "oxygen_bond_angstrom": 1.704, "share_of_its_oxygens_on_Si": 0.25, "share_of_its_oxygens_on_Hf": 0.5}}, "Si_O_Si_bridges": 42, "oxygens_on_one_Si": 12, "O_O_bonds": 0}, "structure_from_the_learned_potentials": {"cell_angstrom": [10.5, 10.5, 29.0], "elements": "O Si O O O O O O Si Si O O O Si O O O Si O O Si O O O Si Si O Si Si Si Si O O O O O O Si Si O Si O Si O O O O O Si Si O O O Si O O O Si O O Si O Si O O Si Si O O O O O Hf O O O Hf O O O O O O O O O Hf O Hf O O O O O O O Hf O O O O O Hf O Hf O O O Hf O Hf Hf Hf O O O Hf O Hf Hf O O O Hf Hf O Hf O Hf O O Hf O O O Hf O Hf Hf Hf O Hf O O Sc Sc Sc O O O Sc O O O O O V O O Sc O O Sc O V O", "tags": "1100001100011111010100011011000110001000100101011100010010010101011010002121112222112222121221221112211112122222121211112112212221221111121221111111111111111111111111", "positions_angstrom": [[1.365, 2.36, 12.742], [0.786, 1.11, 9.345], [7.84, 9.416, 5.731], [8.157, 5.403, 7.52], [1.144, 0.239, 5.978], [3.814, 4.537, 5.718], [6.146, 8.846, 10.445], [6.751, 0.877, 9.767], [5.002, 1.686, 6.253], [2.759, 5.348, 6.681], [5.724, 2.92, 5.508], [4.391, 9.088, 15.911], [4.27, 0.023, 9.76], [3.117, 8.325, 16.624], [7.817, 5.941, 11.468], [6.068, 4.296, 12.199], [7.448, 3.324, 9.029], [9.312, 5.35, 11.338], [1.737, 1.59, 8.1], [0.754, 8.777, 12.707], [8.158, 5.497, 5.893], [0.932, 2.723, 5.78], [3.029, 6.828, 6.1], [9.461, 5.039, 9.766], [10.01, 8.206, 11.841], [9.995, 9.21, 8.783], [9.893, 8.597, 10.278], [10.461, 2.546, 11.944], [6.322, 9.556, 6.297], [4.019, 7.942, 6.715], [8.679, 4.283, 8.571], [5.491, 5.696, 9.992], [9.74, 3.999, 12.122], [1.177, 5.092, 6.58], [6.14, 9.698, 7.915], [0.122, 8.522, 5.735], [9.682, 1.413, 12.801], [4.744, 5.787, 8.577], [5.435, 4.437, 5.962], [9.903, 0.354, 8.833], [6.226, 5.698, 11.453], [5.652, 0.36, 5.637], [0.051, 3.935, 6.358], [3.467, 4.188, 12.019], [9.838, 3.474, 7.752], [5.112, 2.796, 10.334], [8.956, 8.503, 7.771], [1.682, 0.047, 10.25], [3.133, 10.104, 10.857], [6.177, 2.301, 9.205], [4.578, 7.365, 8.152], [5.369, 8.294, 5.883], [9.338, 4.465, 5.404], [5.166, 8.408, 11.673], [8.583, 6.984, 5.493], [2.973, 9.179, 6.624], [0.251, 2.262, 10.362], [1.333, 9.26, 6.582], [5.412, 1.902, 7.799], [3.617, 8.533, 11.194], [9.041, 8.372, 6.149], [2.65, 6.993, 15.745], [1.845, 1.586, 6.48], [5.554, 6.956, 12.234], [5.596, 4.886, 7.524], [4.799, 3.315, 11.87], [5.824, 10.086, 9.437], [3.397, 1.702, 6.071], [8.568, 8.586, 12.533], [3.217, 5.222, 8.264], [0.969, 8.95, 8.138], [6.674, 5.241, 5.263], [6.421, 7.777, 23.31], [0.103, 0.588, 17.757], [10.377, 6.039, 23.684], [1.396, 6.104, 19.834], [6.305, 9.333, 16.737], [1.01, 4.583, 17.699], [2.319, 9.535, 23.731], [5.124, 9.526, 23.68], [2.638, 4.28, 21.907], [10.418, 4.291, 21.72], [8.237, 9.896, 17.097], [9.144, 2.109, 19.688], [2.32, 6.029, 23.725], [7.893, 0.781, 21.919], [6.419, 0.778, 23.307], [7.565, 9.531, 23.737], [2.192, 4.345, 19.557], [10.424, 0.782, 21.724], [2.584, 0.667, 14.761], [10.37, 2.542, 23.674], [2.643, 0.78, 21.916], [10.244, 6.563, 11.957], [5.174, 7.772, 21.722], [7.896, 7.785, 21.926], [4.934, 7.504, 19.493], [1.656, 5.083, 14.432], [5.75, 0.942, 15.848], [5.167, 4.277, 21.714], [2.313, 2.534, 23.726], [8.713, 4.669, 17.765], [4.542, 0.806, 19.46], [9.105, 9.901, 19.963], [0.466, 0.639, 19.71], [10.426, 7.796, 21.731], [3.607, 4.5, 18.087], [7.89, 4.286, 21.914], [3.758, 6.029, 22.197], [7.561, 2.531, 23.725], [9.008, 6.035, 22.21], [1.17, 4.283, 23.304], [2.43, 4.897, 16.417], [5.173, 0.773, 21.719], [3.64, 7.706, 18.027], [5.123, 6.022, 23.676], [5.334, 4.01, 19.262], [7.452, 2.929, 14.922], [0.305, 7.666, 19.717], [8.115, 6.366, 18.465], [5.118, 2.53, 23.673], [3.777, 2.767, 20.095], [7.703, 0.19, 14.118], [1.176, 7.785, 23.314], [1.17, 0.784, 23.308], [3.959, 5.853, 20.138], [3.759, 9.53, 22.202], [7.566, 6.028, 23.735], [9.003, 2.535, 22.2], [6.05, 10.342, 18.479], [10.375, 9.543, 23.695], [3.754, 2.531, 22.196], [1.084, 2.64, 19.307], [6.396, 5.715, 19.391], [4.192, 9.403, 20.118], [9.956, 3.141, 17.901], [9.105, 6.374, 20.122], [6.416, 4.279, 23.302], [10.196, 9.212, 16.576], [9.012, 9.535, 22.214], [2.644, 7.782, 21.919], [7.896, 0.703, 18.889], [1.308, 9.386, 19.795], [10.312, 7.709, 15.265], [4.402, 0.514, 14.062], [2.661, 3.467, 13.687], [1.171, 0.284, 13.368], [0.022, 2.594, 16.053], [10.432, 0.059, 15.014], [9.736, 7.708, 17.981], [1.169, 7.016, 14.199], [2.89, 3.132, 15.721], [1.793, 9.277, 16.731], [5.587, 9.438, 12.926], [6.245, 2.144, 19.427], [3.107, 0.173, 12.362], [7.325, 9.21, 13.601], [5.88, 3.613, 17.192], [6.484, 7.76, 17.991], [1.91, 1.213, 16.588], [3.192, 0.961, 18.066], [4.668, 2.246, 13.112], [9.219, 1.665, 14.834], [8.114, 1.953, 17.212], [6.662, 2.416, 16.285], [7.104, 8.336, 15.006]]}, "structure_after_r2SCAN": {"cell_angstrom": [10.5, 10.5, 29.0], "elements": "O Si O O O O O O Si Si O O O Si O O O Si O O Si O O O Si Si O Si Si Si Si O O O O O O Si Si O Si O Si O O O O O Si Si O O O Si O O O Si O O Si O Si O O Si Si O O O O O Hf O O O Hf O O O O O O O O O Hf O Hf O O O O O O O Hf O O O O O Hf O Hf O O O Hf O Hf Hf Hf O O O Hf O Hf Hf O O O Hf Hf O Hf O Hf O O Hf O O O Hf O Hf Hf Hf O Hf O O Sc Sc Sc O O O Sc O O O O O V O O Sc O O Sc O V O", "tags": "1100001100011111010100011011000110001000100101011100010010010101011010002121112222112222121221221112211112122222121211112112212221221111121221111111111111111111111111", "positions_angstrom": [[1.294, 2.444, 12.533], [0.749, 1.158, 9.319], [7.84, 9.416, 5.731], [8.157, 5.403, 7.52], [1.144, 0.239, 5.978], [3.814, 4.537, 5.718], [6.07, 8.82, 10.39], [6.706, 0.875, 9.785], [5.002, 1.686, 6.253], [2.759, 5.348, 6.681], [5.724, 2.92, 5.508], [4.262, 9.364, 15.543], [4.215, 0.026, 9.704], [3.016, 8.561, 16.283], [7.768, 6.032, 11.45], [6.059, 4.325, 12.17], [7.448, 3.324, 9.029], [9.253, 5.434, 11.312], [1.737, 1.59, 8.1], [0.706, 8.878, 12.573], [8.158, 5.497, 5.893], [0.932, 2.723, 5.78], [3.029, 6.828, 6.1], [9.422, 5.102, 9.746], [9.935, 8.271, 11.797], [9.995, 9.21, 8.783], [9.845, 8.566, 10.229], [10.366, 2.633, 11.801], [6.322, 9.556, 6.297], [4.019, 7.942, 6.715], [8.679, 4.283, 8.571], [5.492, 5.718, 9.978], [9.659, 4.074, 12.076], [1.177, 5.092, 6.58], [6.14, 9.698, 7.915], [0.122, 8.522, 5.735], [9.571, 1.49, 12.6], [4.744, 5.787, 8.577], [5.435, 4.437, 5.962], [9.903, 0.354, 8.833], [6.186, 5.739, 11.45], [5.652, 0.36, 5.637], [0.051, 3.935, 6.358], [3.466, 4.296, 11.9], [9.838, 3.474, 7.752], [5.098, 2.844, 10.285], [8.956, 8.503, 7.771], [1.616, 0.108, 10.254], [3.077, 10.118, 10.806], [6.172, 2.306, 9.201], [4.578, 7.365, 8.152], [5.369, 8.294, 5.883], [9.338, 4.465, 5.404], [5.074, 8.416, 11.616], [8.583, 6.984, 5.493], [2.973, 9.179, 6.624], [0.169, 2.373, 10.22], [1.333, 9.26, 6.582], [5.412, 1.902, 7.799], [3.527, 8.537, 11.128], [9.041, 8.372, 6.149], [2.587, 7.216, 15.41], [1.845, 1.586, 6.48], [5.468, 6.98, 12.215], [5.596, 4.886, 7.524], [4.773, 3.377, 11.809], [5.78, 10.092, 9.422], [3.397, 1.702, 6.071], [8.497, 8.694, 12.425], [3.217, 5.222, 8.264], [0.969, 8.95, 8.138], [6.674, 5.241, 5.263], [6.251, 8.014, 22.972], [-0.052, 0.796, 17.468], [10.207, 6.276, 23.345], [1.246, 6.329, 19.519], [6.195, 9.561, 16.489], [0.915, 4.803, 17.384], [2.149, 9.772, 23.393], [4.954, 9.763, 23.342], [2.468, 4.516, 21.569], [10.248, 4.527, 21.382], [8.111, 10.121, 16.785], [9.02, 2.351, 19.356], [2.15, 6.266, 23.386], [7.723, 1.017, 21.581], [6.249, 1.015, 22.969], [7.395, 9.768, 23.398], [2.07, 4.58, 19.241], [10.254, 1.019, 21.385], [2.44, 0.921, 14.57], [10.199, 2.779, 23.336], [2.473, 1.017, 21.577], [10.187, 6.633, 11.955], [5.004, 8.009, 21.384], [7.726, 8.022, 21.588], [4.815, 7.735, 19.188], [1.602, 5.209, 14.17], [5.643, 1.159, 15.672], [4.997, 4.513, 21.376], [2.143, 2.771, 23.387], [8.604, 4.886, 17.434], [4.44, 1.029, 19.156], [8.973, 10.123, 19.644], [0.356, 0.856, 19.41], [10.256, 8.033, 21.393], [3.509, 4.753, 17.786], [7.72, 4.523, 21.576], [3.588, 6.266, 21.859], [7.39, 2.768, 23.387], [8.838, 6.272, 21.872], [1.0, 4.52, 22.965], [2.36, 5.122, 16.134], [5.003, 1.01, 21.381], [3.592, 7.964, 17.663], [4.952, 6.259, 23.337], [5.212, 4.242, 18.942], [7.309, 3.109, 14.599], [0.149, 7.882, 19.408], [7.977, 6.575, 18.133], [4.948, 2.767, 23.334], [3.652, 3.003, 19.76], [7.565, 0.291, 13.991], [1.006, 8.022, 22.975], [1.0, 1.02, 22.97], [3.81, 6.101, 19.801], [3.589, 9.767, 21.864], [7.395, 6.264, 23.396], [8.833, 2.772, 21.862], [5.967, 10.522, 18.244], [10.205, 9.78, 23.356], [3.584, 2.767, 21.858], [0.981, 2.85, 18.974], [6.261, 5.936, 19.074], [4.044, 9.638, 19.789], [9.848, 3.375, 17.593], [8.942, 6.593, 19.791], [6.246, 4.516, 22.964], [10.089, 9.381, 16.287], [8.842, 9.772, 21.876], [2.474, 8.019, 21.58], [7.804, 0.923, 18.556], [1.163, 9.591, 19.462], [10.214, 7.864, 15.007], [4.275, 0.566, 13.99], [2.588, 3.536, 13.521], [1.074, 0.411, 13.188], [-0.067, 2.791, 15.752], [10.298, 0.227, 14.766], [9.584, 7.91, 17.675], [1.075, 7.132, 13.945], [2.814, 3.327, 15.543], [1.671, 9.465, 16.424], [5.497, 9.499, 12.808], [6.127, 2.378, 19.046], [3.062, 0.187, 12.3], [7.228, 9.303, 13.466], [5.789, 3.913, 16.856], [6.385, 7.993, 17.72], [1.763, 1.466, 16.356], [3.071, 1.147, 17.784], [4.573, 2.318, 13.024], [9.073, 1.825, 14.644], [8.031, 2.183, 16.855], [6.539, 2.665, 15.995], [7.006, 8.412, 14.853]]}, "run_times": ["melt and quench of 2 cells with the learned potential PET-MAD, 64 runs (166 atoms): 2,687 to 6,491 s each on 4 vCPUs (AMD EPYC, Intel Xeon).", "r²SCAN relaxation, 128 runs (166 atoms): 112 to 1,077 s each on 16 vCPUs (AMD EPYC, Intel Xeon).", "HSE06 single point, 4 runs (166 atoms): 555 to 1,062 s each on 16 vCPUs (AMD EPYC, Intel Xeon)."]}